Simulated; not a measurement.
{"formula": "BaAg2SnSe4", "space_group": "I222", "property": "refractive index and optical absorption", "method": {"name": "r²SCAN+rVV10 by independent particles, moved to HSE06's gap, without excitons, local fields, phonons or spin–orbit coupling", "program": "dft", "known_error": "In our tests on 54 crystals with direct gaps over 1.2 eV, it missed the refractive index measured below the gap by 3% on average, while Abbe numbers were about a quarter too high, and absorption near the edge was often only half the measured."}, "notes": ["The onsets share the error of HSE06's gap. In our tests on 80 compounds of Cu or Ag, HSE06 missed the measured gap by 0.35 eV on average, and was usually too narrow.", "Coordinates of k are in the reciprocal axes of the conventional cell.", "The remaining notes are on the crystal's structure and ground state.", "r²SCAN+rVV10 puts Cu's and Ag's filled d levels too high, so such a compound's gap is typically 0.6 to 1.1 eV too narrow, and can close."], "caution": "Some of these results are doubtful; see the notes after them.", "values": {"refractive_index_at_long_wavelengths": 2.66, "electronic_permittivity": 7.08, "refractive_index_at_589_nm": 3.01, "refractive_index_at_589_nm_by_polarisation": {"along a": 3.11, "along b": 3.11, "along c": 2.79}, "birefringence_at_long_wavelengths": 0.213, "birefringence_at_589_nm": 0.323, "abbe_number": null, "onset_of_direct_absorption_at_1_per_μm_eV": 2.06, "onset_above_band_gap_eV": 1.19, "onset_of_direct_absorption_at_10_per_μm_eV": 2.69, "direct_absorption_at_589_nm_per_μm": 1.2, "efficiency_of_an_ideal_solar_cell_0.5_μm_thick_by_direct_absorption_percent": 9.9}, "structure": {"cell": {"a": 7.14, "b": 7.463, "c": 8.339}, "sites": [["Ag", "4i", 0, 0, 0.3208], ["Ba", "2b", 0.5, 0, 0], ["Sn", "2d", 0, 0.5, 0], ["Se", "8k", 0.205, 0.3019, 0.1738]], "relaxed_in": "r²SCAN+rVV10", "starting_structure": "a measured one from the Crystallography Open Database"}, "ground_state": {"method": "r²SCAN+rVV10", "program": "dft", "energy_above_hull_meV_per_atom": 0, "magnetic_order": "none"}, "notes_on_the_results": {"notes": ["Every transition is moved up by 0.53 eV, which makes the least direct gap 1.12 eV, as in HSE06. The band gap in HSE06 is 0.87 eV, and without phonons nothing is absorbed between the two.", "The transition across r²SCAN+rVV10's least direct gap, at the zone-boundary point k = (0, 0, 1), is weak: its Kane energy 2|p|²/m is 0.06 eV, as a mean over polarisations (0.00 along a, 0.00 along b and 0.17 along c). The first transition at that point whose mean Kane energy is 1 eV or more lies 1.55 eV higher.", "Direct absorption that is under 1 per μm, but can still matter in a thick piece, begins at the least direct gap of 1.12 eV.", "Some polarisation reaches 1 per μm at 1.82 eV, and at 2.28 eV all of them do, a spread of 0.46 eV. By axis, it is first reached at 1.82 eV along a, 2.22 eV along b and 2.28 eV along c.", "Up to 8 eV, the mean ε₂, smoothed, has peaks of 8.6 at 3.6 eV and 8.5 at 5.9 eV.", "Light of 589 nm lies above the direct gap, so the index there is the real part of a complex one, which we haven't tested and which can change fast with the wavelength. The mean index rises by 0.3447 from 656 to 486 nm, for an Abbe number of 5.8, which doesn't count, since the crystal absorbs at or near those wavelengths.", "Sunlight (AM1.5G) offers 52.1 mA/cm² above the band gap of 0.87 eV, of which a film 500 nm thick on a mirror, with no reflection at its front, absorbs 19.3 by direct transitions. With only the radiative loss of a perfect absorber with that gap, a film's efficiency would be 9.9%."]}, "run_times": {"this_property": ["HSE06 single point with band energies (8 atoms, 4×4×4 k-mesh, bands at 1 k-point): 26 s on 16 vCPUs (AMD EPYC).", "HSE06 single point (8 atoms, 4×4×4 k-mesh): 35 s on 16 vCPUs (AMD EPYC).", "r²SCAN+rVV10 single point with independent-particle optics, 2 runs (8 atoms, 192 k-points): 33 s (1 k-point for the optics, 18 empty bands) and 8.7 min (46 empty bands) on 4 vCPUs (AMD EPYC).", "Together these used 53 vCPU-minutes."]}}